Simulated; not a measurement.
{"formula": "Sr3ZnPdO6", "space_group": "R-3c", "property": "point defect", "of": {"defect": "Sr vacancy"}, "method": {"name": "r²SCAN supercell at one k-point, searched from several starting structures in PBEsol, corrected for its size, and set against HSE06's band edges", "program": "VASP 6.6.1, with our DFT code for the band edges and the permittivity, and pydefect 0.10.1 for the correction", "known_error": "This sort of defect wasn't checked systematically, but donors' levels deeper than 0.1 eV were 0.4 eV from measured ones on average, and anion vacancies' 0.6 eV, and localised holes were up to 0.8 eV too deep; formation energies were 0.5 eV off for Schottky and Frenkel pairs, nearly all in halides, and a like calculation of neutral oxygen vacancies was 0.8 eV off."}, "notes": ["Charges from +2 to −2 were calculated, in a supercell of 66 atoms whose images lie 9.6 Å apart. There, at one mean-value k-point, away from Γ, VASP relaxed 35 defect structures with PBEsol, and then, with r²SCAN, the best at each charge that the defect held. A relaxation stops, often at its first step in the second functional, once it is predicted to gain under 4 meV more in the first or 8 meV in the second, and that gain is counted. One that runs out of steps may have up to 50 meV left. The size correction (after Kumagai and Oba) uses a static permittivity of 13.1 to 14.1 by axis.", "At a charge of 0 or above, the vacancy's holes can bond the anions around it in many ways. So further starting structures brought those anions together, or moved one towards the empty site. The most promising new structures, if any, were also relaxed in r²SCAN, and count where it finds them clearly lower. A still lower one isn't ruled out.", "Only the nearest neighbours are listed, so longer bonds may be left out. In such a compound of Pd, HSE06's gap may be too wide as well as too narrow, and the levels' depths err with it. The edges' error also passes into the formation energies of charged states, and of those with a shallow or localised carrier.", "The remaining notes are on the crystal's structure and ground state.", "The gap of an oxide of Zn, Cd, In or tetravalent Sn in r²SCAN is often half the real one."], "caution": "Some of these results are doubtful; see the notes after them.", "structure": {"cell": {"a": 9.607, "c": 11.12}, "sites": [["Sr", "18e", 0.3658, 0, 0.25], ["Zn", "6a", 0, 0, 0.25], ["Pd", "6b", 0, 0, 0], ["O", "36f", 0.0211, 0.1731, 0.3871]], "relaxed_in": "r²SCAN", "starting_structure": "a guess, made by putting other elements into another crystal's structure, and relaxing or resizing it with learned potentials"}, "values": {"host_band_gap_eV": 3.83, "stable_charges": [0, -1, -2], "transition_levels": [{"charges": "0/-1", "above_valence_band_eV": null, "below_conduction_band_eV": null}, {"charges": "-1/-2", "above_valence_band_eV": 0.91, "below_conduction_band_eV": 2.91, "kind": "hole localised at the defect"}], "formation_energy_with_fermi_level_at_valence_band_top_eV": {"+2": 4.7, "0": 4.64, "-1": 4.93, "-2": 5.85}, "formation_energy_with_fermi_level_in_mid_gap_eV": 2.02, "growth_for_these_energies": {"favours_the_defect": "most", "chemical_potentials_from_elements_at_0_K_eV": {"Sr": -5.04}, "in_equilibrium_with": ["O₂ gas at 1000 K and 1 bar", "solid ZnO from the Materials Project", "solid SrPd₃O₄ from the Materials Project"]}, "opposite_growth": {"chemical_potentials_from_elements_at_0_K_eV": {"Sr": -4.7}, "in_equilibrium_with": ["solid Sr₄PdO₆ from the Materials Project", "solid Sr₂PdO₃ from the Materials Project", "solid SrZnO₂ from the Materials Project"], "adds_to_formation_energy_eV": 0.34}, "unpaired_electrons": {"0": 0, "-1": 1, "-2": 0}, "capture_of_a_carrier": {"charge_before": -1, "captures": "electron", "zero_phonon_line_eV": 2.91, "relaxation_energy_eV": 0.71, "mean_phonon_energy_meV": 54, "huang_rhys_factor": 13.1, "classical_barrier_to_nonradiative_capture_eV": 1.71, "emission_peak_if_radiative_eV": 2.2, "emission_width_at_300_K_eV": 0.52}}, "ground_state": {"method": "r²SCAN", "program": "our DFT code", "energy_above_hull_meV_per_atom": 0, "magnetic_order": "none"}, "notes_on_the_results": {"notes": ["Aligned by the mean electrostatic potential, HSE06's valence-band top lies 0.95 eV below r²SCAN's, and its conduction-band bottom 0.44 eV above r²SCAN's, whose gap is 2.43 eV with the supercell's settings. Unless it is said below, a deep level stays put while those edges move, so its depth changes by that edge's shift.", "The level (0/−1) isn't settled, since if the localised hole comes out too deep, it comes out too near the valence band. The crossing (0/−2) doesn't depend on that, and lies 0.60 eV above the valence-band top. At the level (−1/−2) the hole is localised on and around one O (one with 1 Pd, 3 Sr and 1 Zn neighbours). Its energy is taken from the orbital that it empties, in the distorted cell with that orbital filled, since r²SCAN would spread it out, and moves with the valence-band top from r²SCAN to HSE06. No positive state was found to be stable in the gap (though the crossing (+2/0) lies only 0.03 eV inside the valence band).", "At a charge of −2, its 8 nearest O (at first 2.48 to 2.71 Å away) move about 0.15 Å outwards. At a charge of 0, its 8 nearest O (at first 2.48 to 2.71 Å away) move by up to 0.3 Å outwards and 0.7 Å inwards, and two O have formed a bond of 1.48 Å. At a charge of −1 the defect has the localised hole. 37% of its orbital is on one O, with 36% on one Pd and 10% on another O nearby. The first O's bond to Pd, of 2.01 Å, shortens by 0.09 Å, its bond to Zn, of 2.08 Å, lengthens by 0.20 Å, and its 3 bonds to Sr, of 2.47 to 2.60 Å, change by between −0.01 and +0.12 Å.", "At a charge of +2 it or the atoms near it can rearrange, but the best such structure that was found misses being stable by 0.06 eV where it comes nearest: one O atom nearby moves 1.4 Å, and then has 1 O at 1.47 Å, while one other O atom moves 1.4 Å, and 4 atoms have between them formed 2 O–O bonds of 1.48 Å.", "At a charge of −1 the defect can capture an electron from the conduction-band bottom, which frees 2.91 eV. The atoms then move, by 2.2 amu^½ Å in mass-weighted distance, and give 0.71 eV to phonons, so the emission peaks at 2.20 eV. Of that relaxation, 0.31 eV is the correction for the cell's size, mostly for the ions' polarisation beyond it. The motion and its forces are only those within the cell. By the forces that set off that motion, the phonons' mean energy is 54 meV, and so the Huang–Rhys factor is 13. That makes the band 0.46 eV wide at half its height in the cold, and 0.52 eV at 300 K. The two states' parabolas cross 1.7 eV up, which is the classical barrier to capture without light. Any error in HSE06's gap passes into these energies. Stiff modes rule the phonons' mean energy, so the Huang–Rhys factor is a lower bound. The electron is taken from its band's edge, though by this method it first traps itself in this crystal, by 0.93 eV, which would lower the zero-phonon line by as much. In our tests in GaN, this method's emission peaks were 0.15 to 0.9 eV too low.", "By this method a hole also traps itself in the perfect crystal, by perhaps 0.23 eV, so no more than the rest of its depth binds it to the defect.", "These numbers aren't settled, and are only for information. Counted from the valence-band top, the runs put the level (0/−1) at 0.29 eV.", "With the Fermi level at the valence-band top, the formation energy is 6.27 eV at a charge of +1. By these runs that charge is never stable, and in a larger cell the defect may not keep it.", "O₂ is taken as no richer than at 1000 K and 1 bar, and all else is at 0 K. With the Fermi level less than 0.90 eV below the conduction-band bottom its energy is below zero, so it would form until it had pushed the Fermi level back."]}, "run_times": {"this_property": ["Our DFT code, r²SCAN single point (22 atoms, 32 k-points): 18 s on 4 vCPUs (Intel Xeon).", "Our DFT code, HSE06 single point with band energies (22 atoms, 32 k-points, bands at 1 k-point): 82 s on 16 vCPUs (Intel Xeon).", "Our DFT code, r²SCAN single point with band energies (22 atoms, 80 k-points, bands at 4 k-points): 24 s on 4 vCPUs (Intel Xeon).", "Our DFT code, r²SCAN DFPT Γ-point phonons, permittivity and Born charges with their ground state (22 atoms, 54 k-points, further k-points of its own for the field's response): 45 s on 16 vCPUs (AMD EPYC).", "pydefect, finite-size charge corrections, 34 runs: 2 to 6 s each on 4 vCPUs, summing to 2.0 min.", "Its runs, timed or not, include those on the perfect crystal, and any on an element, but not those behind its hull of competing phases."]}}